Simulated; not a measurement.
{"formula": "Cs2AlP3O10", "space_group": "P2_1/c", "property": "Bader charges", "method": {"name": "r²SCAN, with Bader's analysis of the density", "program": "our DFT code", "known_error": "In our tests on over 100 crystals, our DFT code's and VASP's mean charges of an element differed by 0.01 e in the median, and by about 0.3 e at most, in perchlorates, where our DFT code's match a calculation with all the electrons."}, "notes": ["Sites are numbered by element in the order of the structure's list, and are given only where an element's atoms differ by 0.05 e or more.", "A Bader charge is not an oxidation state: in a salt it's usually smaller, and in an alloy it also counts how the atoms share the space.", "Our own script averages the atoms' charges, and gives any maximum of the density on a bond between two like atoms of a non-metal or metalloid to those atoms.", "The remaining notes are on the crystal's structure and ground state.", "The gap in r²SCAN is typically 20 to 30% too narrow, by our tests."], "structure": {"cell": {"a": 12.343, "b": 9.024, "c": 9.446, "beta": 94.89}, "sites": [["Cs", "4e", 0.0409, 0.1078, 0.24], ["Cs", "4e", 0.3549, 0.1218, 0.9968], ["Al", "4e", 0.3527, 0.6493, 0.8545], ["P", "4e", 0.1957, 0.7108, 0.5662], ["P", "4e", 0.2406, 0.0304, 0.5757], ["P", "4e", 0.4515, 0.5827, 0.1778], ["O", "4e", 0.0829, 0.6513, 0.5497], ["O", "4e", 0.1749, 0.161, 0.6079], ["O", "4e", 0.1823, 0.6163, 0.1205], ["O", "4e", 0.2522, 0.7205, 0.4294], ["O", "4e", 0.2687, 0.6353, 0.6824], ["O", "4e", 0.2723, 0.0146, 0.4255], ["O", "4e", 0.3515, 0.0362, 0.6782], ["O", "4e", 0.4361, 0.6899, 0.2978], ["O", "4e", 0.4437, 0.6531, 0.0323], ["O", "4e", 0.4483, 0.5089, 0.7828]], "relaxed_in": "r²SCAN", "starting_structure": "a measured one from the Crystallography Open Database"}, "values": {"mean_charges_e": {"Cs": 0.92, "Al": 2.63, "P": 3.87, "O": -1.61}, "charges_of_unlike_sites_e": {"O1": -1.57, "O2": -1.57, "O3": -1.62, "O4": -1.62, "O5": -1.63, "O6": -1.61, "O7": -1.62, "O8": -1.62, "O9": -1.62, "O10": -1.61}, "mean_basin_volumes_Å3": {"Cs": 37.5, "Al": 3.2, "P": 2.8, "O": 16.5}}, "ground_state": {"method": "r²SCAN", "program": "our DFT code", "energy_above_hull_meV_per_atom": 0, "magnetic_order": "none"}, "notes_on_the_results": {"notes": ["The basins leave out 4% of the cell, where the density is under 0.001 electrons per bohr³."]}, "run_times": {"this_property": ["Our DFT code, r²SCAN single point with Bader charges (64 atoms, 40 k-points): 57 s on 16 vCPUs (AMD EPYC)."]}}